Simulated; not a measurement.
{"formula": "YWO4", "space_group": "C2", "property": "refractive index and optical absorption", "method": {"name": "r²SCAN+U by independent particles, moved to HSE06's gap, without excitons, local fields, phonons or spin–orbit coupling", "program": "dft", "known_error": "We have no test on magnets, and in our tests on 54 other crystals with direct gaps over 1.2 eV, it missed the refractive index measured below the gap by 3% on average."}, "notes": ["Those differ slightly, which adds to the error of any difference between the runs, and can by itself fail a check.", "In a magnet one shift for all transitions is crude, and those within an ion's own shell, which colour many such crystals, are missing. If p, d or f levels of W form a band edge, spin–orbit coupling mixes them, which can brighten a weak or forbidden transition, though not one that parity forbids.", "Spin–orbit coupling, which is left out, may change the gap and this spectrum.", "The onsets share the error of HSE06's gap. In our one test on a magnet of a 4d or 5d metal HSE06's gap was about 2 eV wider than the measured one, and in 44 magnetic insulators of 3d metals it missed by 0.7 eV on average.", "The remaining notes are on the crystal's structure and ground state.", "The gap in r²SCAN+U may be too narrow, but a U on Mo or W can also open a gap in a crystal that is really a metal.", "The magnetic orders were compared without spin–orbit coupling, which is strong on W, and can change which is lowest.", "r²SCAN+U can choose the wrong magnetic order, or give one to a crystal that really has none."], "caution": "Some of these results are doubtful; see the notes after them.", "structure": {"cell": {"a": 6.908, "b": 10.954, "c": 5.079, "beta": 130.28}, "sites": [["Y", "2a", 0, 0, 0], ["Y", "2b", 0, 0.2693, 0.5], ["W", "2a", 0, 0.5343, 0], ["W", "2b", 0, 0.7272, 0.5], ["O", "4c", 0.147, 0.8394, 0.417], ["O", "4c", 0.1556, 0.4195, 0.8922], ["O", "4c", 0.235, 0.6654, 0.9513], ["O", "4c", 0.2421, 0.6066, 0.4748]], "relaxed_in": "r²SCAN+U (U = 3 eV on W)", "starting_structure": "a calculated one from the Alexandria database"}, "values": {"refractive_index_at_long_wavelengths": 2.39, "electronic_permittivity": 5.69, "refractive_index_at_589_nm": 2.24, "refractive_index_at_589_nm_by_polarisation": {"along b": 2.19, "at 51° from a": 2.19, "at 11° from c": 2.33}, "birefringence_at_long_wavelengths": 0.181, "birefringence_at_589_nm": 0.146, "abbe_number": null, "onset_of_direct_absorption_at_1_per_μm_eV": 0.91, "onset_above_band_gap_eV": 0.24, "onset_of_direct_absorption_at_10_per_μm_eV": 1.12, "direct_absorption_at_589_nm_per_μm": 1.7, "efficiency_of_an_ideal_solar_cell_0.5_μm_thick_by_direct_absorption_percent": 16.4}, "ground_state": {"method": "r²SCAN+U", "program": "dft", "energy_above_hull_meV_per_atom": 46, "magnetic_order": "antiferromagnetic"}, "notes_on_the_results": {"notes": ["Every transition is moved down by 0.18 eV, which makes the least direct gap 0.71 eV, as in HSE06. The band gap in HSE06 is 0.68 eV, and without phonons nothing is absorbed between the two.", "The transition across r²SCAN+U's least direct gap is weak: its Kane energy 2|p|²/m is 0.01 eV, as a mean over polarisations. No transition at that point up to 3.0 eV higher has a mean Kane energy of 1 eV.", "The polarisations' onsets lie close together: their spread, from where one reaches 1 per μm to where all do, is 0.05 eV.", "Up to 8 eV, the mean ε₂, smoothed, has peaks of 2.9 at 1.1 eV and 0.39 at 2.6 eV.", "Light of 589 nm lies above the direct gap, so the index there is the real part of a complex one, which we haven't tested and which can change fast with the wavelength. The mean index rises by 0.1703 from 656 to 486 nm, for an Abbe number of 7.2, which doesn't count, since the crystal absorbs at or near those wavelengths.", "Sunlight (AM1.5G) offers 61.1 mA/cm² above the band gap of 0.68 eV, of which a film 500 nm thick on a mirror, with no reflection at its front, absorbs 45.1. With only the radiative loss of a perfect absorber with that gap, a film's efficiency would be 16.4%.", "Where absorption is strong near so narrow a direct gap, a small error in that gap changes the index greatly, even at long wavelengths. So the index, the permittivity and any birefringence may be far off.", "HSE06 can hold up moments and open a false gap in a compound of a 4d or 5d metal that is really a metal, as many ruthenates and molybdates are.", "The remaining notes are on the crystal's structure and ground state.", "Another structure of this formula, one built by analogy in space group P2/c, lies 42 meV per atom below the crystal."]}, "run_times": {"this_property": ["HSE06 single point with band energies (24 atoms, 24 k-points, bands at 3 k-points, spin-polarised): 2.1 min on 16 vCPUs (AMD EPYC).", "PBEsol+U single point, 2 runs (24 atoms, 12 k-points, spin-polarised): 14 s each on 4 vCPUs (AMD EPYC).", "PBEsol+U search for the lowest filling of the orbitals (24 atoms, 12 k-points, spin-polarised, light settings): 75 s on 4 vCPUs (AMD EPYC).", "HSE06 single point with band energies (24 atoms, 24 k-points, bands at 3 k-points, spin-polarised): 5.3 min on 16 vCPUs (AMD EPYC).", "r²SCAN+U single point with independent-particle optics, 2 runs (24 atoms, 144 k-points, spin-polarised): 46 s (1 k-point for the optics, 71 empty bands) and 26 min (106 empty bands) on 16 vCPUs (AMD EPYC).", "Together these used 9.3 vCPU-hours."]}}